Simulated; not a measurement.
{"material": "amorphous Ta₈₄Ba₁₆ oxide", "family": "optical oxide films and glasses", "design": {"base": "Ta", "second": "Ba", "second_percent": 16, "third": null, "third_percent": 0, "fourth": null, "fourth_percent": 0}, "nominal_atomic_percent": {"Ba": 4.91, "O": 69.33, "Ta": 25.77}, "method": "One cell of this glass, which learned potentials quenched from the melt and DFT then relaxed. One cell's values scatter about the glass's. Springs kept the hot anions from pairing. So fast a quench leaves more disorder than a real glass has, and the composition may really crystallise or unmix. VASP then calculated the cells in r²SCAN+rVV10 at one k-point, without spin. A cell counts as relaxed if no force is over 0.15 eV/Å. A learned potential proposes how the ions follow a strain or a field, and directions in which it slides are pinned. That can leave one cell's modulus a fifth too high. The moduli are Voigt's averages, an upper bound. Neighbours are counted within 1.32 times the cation's usual distance to its three nearest anions, and their means are over the cations. The mean bond length averages each kind of bond's median. The formation energy is from the elements' crystals and molecules, whose runs had their own cutoff and k-meshes, with no correction. The electrons' responses are plain r²SCAN's. The spectrum is of independent electrons on a finer mesh, with the empty bands raised by HSE06's shift. Tauc's line is fitted where α is 30,000 to 200,000 per cm, and no gap is given where it ends well below the cells' lowest transitions. The index is at 633 nm, from ε∞ in a finite field, with that spectrum's dispersion.", "check_against_measurements": {"summary": "Against measurements on dense films and bulk glasses of oxides and oxynitrides, this method's mean error, and its root-mean-square error in a change, were: density 1% low and 5% (45 cases); Young's modulus 18% low and 21% (29 cases); index 1% high and 3% (34 cases); dielectric constant κ 3% low and 37% (76 cases); Tauc gap 13% low and 23% (31 cases, and 1 with no value). Over amorphous materials of all sorts, they were 1% high and 2% for 50 bond lengths, and 1% high and 13% for 53 coordination numbers. No formation energy or thermal conductivity was compared.", "properties": {"density": {"bar": "met", "least_change_taken_as_resolved": "12%"}, "Young's modulus": {"bar": "missed, with an error in a change of 21% (23% among films), against a bar of 11% and 64% for predicting no change", "least_change_taken_as_resolved": "26%"}, "refractive index": {"bar": "missed, with an error in a change of 4.1% among films, against a bar of 3.5% and 19% for predicting no change", "least_change_taken_as_resolved": "7%"}, "dielectric constant κ": {"bar": "missed, with an error in a change of 37% (45% among films), against a bar of 15% and 90% for predicting no change", "least_change_taken_as_resolved": "57%"}, "Tauc gap": {"bar": "missed, with an error in a change of 23%, against a bar of 9% and 39% for predicting no change", "least_change_taken_as_resolved": "26%"}, "mean bond length": {"bar": "missed, with an error in a change of 2.7% among films, against a bar of 2% and 22% for predicting no change", "least_change_taken_as_resolved": "4%"}, "mean coordination number": {"bar": "missed, with an error in a change of 13% (15% among films), against a bar of 10% and 69% for predicting no change", "least_change_taken_as_resolved": "17%"}}}, "atoms_in_the_cell": {"Ba": 5, "O": 70, "Ta": 26}, "density_g_per_cm3": 7.145, "youngs_modulus_gpa": 80.573, "mean_coordination": 6.226, "mean_bond_length_angstrom": 2.179, "formation_energy_ev_per_atom": -3.118, "static_dielectric_constant": 18.62, "refractive_index": 2.042, "tauc_gap_ev": 4.771, "bulk_modulus_gpa": 63.806, "shear_modulus_gpa": 31.241, "electronic_dielectric_constant": 4.01, "hse06_gap_between_levels_at_gamma_ev": 4.758, "failures": [], "structure_from_the_learned_potential": {"cubic_cell_side_angstrom": 11.527, "positions_angstrom": {"Ba": [[8.441, 11.217, 7.213], [7.97, 1.694, 2.885], [9.896, 9.87, 10.894], [1.546, 6.225, 5.433], [4.181, 8.796, 7.997]], "O": [[0.516, 6.103, 0.64], [10.024, 0.475, 9.479], [9.204, 6.974, 7.16], [3.164, 9.155, 4.452], [10.845, 4.934, 5.938], [3.807, 5.959, 6.597], [5.25, 2.51, 2.378], [7.059, 8.479, 8.227], [9.067, 1.994, 0.478], [4.528, 4.862, 0.742], [9.488, 11.467, 4.478], [0.594, 7.939, 7.21], [4.093, 2.242, 5.363], [10.244, 2.808, 9.278], [0.913, 10.879, 8.882], [10.878, 2.049, 3.506], [7.401, 5.781, 9.629], [4.083, 6.78, 3.94], [7.195, 4.025, 2.102], [4.006, 0.038, 3.469], [8.96, 4.163, 3.877], [0.583, 11.435, 3.313], [6.047, 11.405, 1.818], [5.766, 3.207, 7.32], [7.739, 9.45, 2.728], [4.971, 8.748, 2.053], [0.198, 8.494, 1.072], [10.405, 8.09, 3.55], [3.545, 4.245, 3.407], [5.175, 1.512, 11.379], [3.183, 0.087, 0.51], [2.264, 10.081, 6.713], [5.761, 7.964, 5.859], [7.395, 3.024, 9.663], [8.411, 9.186, 5.506], [2.596, 6.304, 10.061], [7.612, 0.264, 10.216], [11.236, 0.379, 6.989], [9.219, 7.658, 9.77], [0.583, 11.186, 0.206], [7.895, 6.676, 4.608], [5.331, 7.372, 10.317], [3.093, 7.251, 0.942], [1.464, 7.275, 3.085], [1.25, 3.54, 4.747], [10.272, 9.387, 8.069], [8.592, 4.015, 7.554], [11.354, 10.118, 5.344], [6.953, 1.242, 5.531], [2.315, 9.646, 2.106], [4.588, 11.213, 6.192], [11.394, 5.218, 3.267], [1.503, 1.458, 10.014], [10.138, 10.296, 2.098], [7.512, 8.56, 0.06], [2.673, 1.901, 2.397], [5.996, 0.653, 8.188], [3.838, 11.251, 9.408], [9.32, 6.327, 1.903], [11.029, 5.493, 8.48], [6.303, 6.253, 2.28], [0.223, 7.808, 9.919], [5.916, 4.742, 4.359], [6.63, 5.84, 6.931], [2.289, 9.235, 10.653], [0.594, 2.843, 7.718], [5.041, 4.76, 9.393], [10.354, 2.432, 5.862], [1.8, 0.863, 5.158], [5.644, 10.184, 11.052]], "Ta": [[5.641, 0.287, 10.121], [10.638, 7.393, 8.409], [4.326, 5.833, 10.665], [10.504, 3.935, 7.538], [9.337, 9.619, 3.724], [7.945, 5.623, 2.958], [11.248, 6.778, 2.228], [7.328, 7.606, 9.889], [11.253, 0.705, 4.924], [8.762, 1.857, 10.272], [3.142, 10.92, 5.059], [1.55, 7.491, 11.239], [2.753, 2.7, 4.09], [6.856, 4.375, 8.332], [5.481, 1.501, 6.5], [3.205, 8.043, 2.748], [7.689, 7.586, 6.256], [10.725, 3.743, 4.372], [0.402, 9.913, 7.121], [0.126, 1.325, 8.772], [4.308, 0.951, 1.773], [5.164, 6.177, 5.446], [5.302, 4.47, 2.477], [0.596, 10.34, 1.838], [2.227, 11.156, 10.438], [6.365, 9.603, 1.309]]}}, "structure_relaxed_by_dft": {"cubic_cell_side_angstrom": 11.481, "positions_angstrom": {"Ba": [[8.459, 11.231, 7.184], [7.929, 1.705, 2.886], [9.866, 9.826, 10.826], [1.563, 6.13, 5.362], [4.212, 8.84, 8.079]], "O": [[0.478, 6.1, 0.573], [10.015, 0.492, 9.443], [9.137, 6.953, 7.101], [3.193, 9.066, 4.432], [10.789, 4.938, 5.876], [3.768, 5.749, 6.526], [5.24, 2.482, 2.415], [7.018, 8.444, 8.217], [9.119, 2.056, 0.525], [4.406, 4.773, 0.77], [9.429, 11.433, 4.503], [0.546, 7.892, 7.079], [4.045, 2.144, 5.41], [10.224, 2.816, 9.215], [0.954, 10.861, 8.792], [10.622, 2.073, 3.468], [7.408, 5.748, 9.625], [4.084, 6.714, 3.896], [7.131, 4.036, 2.05], [4.016, 0.033, 3.469], [8.844, 4.213, 3.886], [0.526, 0.099, 3.206], [6.077, 11.345, 1.806], [5.725, 3.172, 7.332], [7.713, 9.37, 2.778], [4.928, 8.736, 2.031], [0.176, 8.487, 1.055], [10.391, 8.037, 3.58], [3.551, 4.169, 3.515], [5.17, 1.513, 11.369], [3.178, 0.05, 0.522], [2.28, 9.989, 6.683], [5.648, 7.922, 5.907], [7.368, 2.991, 9.647], [8.35, 9.194, 5.53], [2.586, 6.341, 9.954], [7.649, 0.273, 10.299], [11.196, 0.378, 6.923], [9.196, 7.631, 9.701], [0.575, 11.144, 0.171], [7.769, 6.735, 4.579], [5.338, 7.33, 10.35], [3.101, 7.192, 0.881], [1.465, 7.197, 3.021], [1.176, 3.394, 4.661], [10.245, 9.379, 8.01], [8.539, 4.004, 7.529], [11.317, 10.089, 5.235], [6.939, 1.253, 5.506], [2.262, 9.599, 2.15], [4.641, 11.093, 6.214], [11.341, 5.169, 3.178], [1.526, 1.485, 9.972], [10.092, 10.248, 2.133], [7.555, 8.507, 0.111], [2.68, 1.893, 2.343], [6.062, 0.619, 8.19], [3.864, 11.26, 9.381], [9.248, 6.345, 1.893], [11.0, 5.471, 8.415], [6.21, 6.263, 2.207], [0.234, 7.826, 9.819], [5.983, 4.75, 4.312], [6.589, 5.807, 6.926], [2.3, 9.224, 10.588], [0.618, 2.845, 7.65], [5.038, 4.773, 9.417], [10.282, 2.441, 5.852], [1.8, 0.771, 5.125], [5.68, 10.102, 10.973]], "Ta": [[5.684, 0.289, 10.112], [10.586, 7.347, 8.323], [4.257, 5.833, 10.688], [10.443, 3.905, 7.468], [9.322, 9.564, 3.775], [7.84, 5.649, 2.937], [11.178, 6.772, 2.176], [7.305, 7.571, 9.889], [11.176, 0.757, 4.866], [8.779, 1.877, 10.279], [3.187, 10.824, 5.069], [1.525, 7.485, 11.154], [2.729, 2.581, 4.088], [6.803, 4.352, 8.344], [5.475, 1.458, 6.507], [3.2, 7.991, 2.722], [7.594, 7.598, 6.263], [10.618, 3.78, 4.306], [0.399, 9.872, 7.039], [0.158, 1.336, 8.709], [4.322, 0.935, 1.761], [5.144, 6.107, 5.442], [5.244, 4.448, 2.472], [0.575, 10.353, 1.832], [2.235, 11.144, 10.386], [6.383, 9.538, 1.331]]}}, "run_times": ["melt and quench on the learned potential PET-MAD-S 1.6 (with VASP's single points, to correct its pressure), 6 runs (101 atoms): 9,296 to 19,247 s each on 4 vCPUs (AMD EPYC).", "r²SCAN+rVV10 relaxation in VASP, 6 runs (101 atoms): 757 to 4,687 s each on 16 vCPUs (AMD EPYC, Intel Xeon).", "r²SCAN response to a field in VASP, 4 runs (101 atoms): 1,604 to 4,337 s each on 16 vCPUs (AMD EPYC).", "r²SCAN+rVV10 force constants in VASP, 4 runs (101 atoms): 538 to 1,718 s each on 16 vCPUs (AMD EPYC, Intel Xeon).", "r²SCAN+rVV10 elastic constants in VASP, 6 runs (101 atoms): 1,286 to 2,256 s each on 16 vCPUs (AMD EPYC, Intel Xeon).", "HSE06 levels in VASP, 4 runs (101 atoms): 260 to 504 s each on 16 vCPUs (AMD EPYC, Intel Xeon).", "r²SCAN optical spectrum in VASP, 4 runs (101 atoms): 824 to 1,520 s each on 16 vCPUs (AMD EPYC, Intel Xeon).", "r²SCAN response to a field in VASP (again, by damped steps, as the Born charges had missed their sum rule) (101 atoms): 3,526 s on 16 vCPUs (AMD EPYC)."]}